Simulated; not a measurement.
{"formula": "LiBaRh2As2", "space_group": "P-3m1", "property": "optical response and colour of a metal", "method": {"name": "r²SCAN", "program": "dft", "known_error": "In our tests on 21 metals, its reflectance near 633 nm missed the measured one by 4 percentage points in the median, but by 19 to 28 in copper, TiN and AuAl₂, and in an earlier test by 38 in VN."}, "notes": ["The spectrum is that of independent particles, without local fields or spin–orbit coupling. The free electrons' damping isn't calculated, but taken as 0.1 eV. The transitions between bands are smeared by 0.1 eV, and their lifetimes, which would smooth peaks and dips, are left out.", "A reflectance is a flat surface's at normal incidence, and the colour is that of its mirror reflection in daylight. They and ε are means over polarisations. The film is free-standing and has that mean ε, and the sunlight is AM1.5G. The sphere is far smaller than the wavelength, and a value for a range is a mean over photon energy.", "The lowest plasmon is taken as the first energy at which ε₁ rises through zero with an ε₂ under 2, or under 5 if that zero is sharp. The strongest peak of energy loss can lie far higher. Over 8 eV ε₁ often grazes zero, so the plasmon can be many eV wide, and another zero could have counted. Its energy hasn't been tested against measurement."], "structure": {"cell": {"a": 4.236, "c": 7.529}, "sites": [["Li", "1a", 0, 0, 0], ["Ba", "1b", 0, 0, 0.5], ["Rh", "2d", "1/3", "2/3", 0.1212], ["As", "2d", "1/3", "2/3", 0.7994]], "relaxed_in": "r²SCAN", "starting_structure": "a calculated one from the Alexandria database"}, "values": {"unscreened_plasma_energy_of_free_electrons_eV": 4.46, "least_unscreened_plasma_energy_over_polarisations_eV": 3.35, "polarisation_of_plasmon_and_onset": "across c", "lowest_plasmon_eV": 12.43, "interband_onset_eV": null, "reflectance_percent": {"450 nm": 36, "550 nm": 49, "633 nm": 46, "650 nm": 45}, "permittivity_at_633_nm": {"ε1": -0.47, "ε2": 15}, "interband_ε2": {"0.5 eV": 25, "0.75 eV": 22, "1 eV": 10, "1.25 eV": 9.3, "1.5 eV": 11, "2 eV": 15, "3 eV": 6.3, "5 eV": 6.9}, "plasmonic_quality_−ε1/ε2_at_633_nm": 0.03, "colour_CIELAB": {"L*": 75, "a*": -4, "b*": 11, "C*": 12}, "sunlight_absorbed_by_an_opaque_piece_percent": 51, "daylight_through_a_10_nm_film_percent": 42, "width_of_hyperbolic_range_eV": 0.0, "absorption_of_a_small_sphere_in_water_um2_per_um3": {"400 to 700 nm": 24, "700 to 1350 nm": 9.8}, "mean_interband_ε2_from_800_to_2500_nm": 15}, "ground_state": {"method": "r²SCAN", "program": "dft", "energy_above_hull_meV_per_atom": 1, "magnetic_order": "none"}, "notes_on_the_results": {"notes": ["The free electrons' plasma energy is 4.46 eV (4.9 across c and 3.4 along c). The plasmon is given for light polarised across c, where the crystal conducts best. That polarisation's ε₁ first rises through zero at 1.46 eV, but with an ε₂ of 14 that is too damped to count as a plasmon. The lowest zero that is sharp, or has little loss, is the plasmon at 12.43 eV.", "Up to 8 eV, the mean ε₂ of the transitions between bands has local peaks of 27 at 0.6 eV, 15 at 1.9 eV and 7.3 at 5.2 eV. For light polarised across c, the ε₂ of the transitions between bands is already over 1 at 0.3 eV, the lowest energy that is looked at, so no onset is given. A clear window, in which it stays under 1 just above the plasmon, is looked for only where the plasmon lies under 5 eV.", "At 633 nm, by axis, ε is −2.4 + 20i across c and 3.3 + 5.6i along c. Depending on the polarisation, it reflects 56% across c and 26% along c, a contrast of 30 points.", "Between 0.5 and 5 eV, a small sphere of it in water absorbs with its most prominent peak at 3.13 eV, where its cross-section for each volume is 39 μm² per μm³ and ε is −1.1 + 5.8i for the polarisation that absorbs most. The sphere's plasmon needs ε₁ near −3.5 and a small ε₂.", "From 1.89 eV to 3.35 eV, ε₁ is negative for one polarisation and positive for another, and that is the widest of several such stretches. But to count as hyperbolic it has to be larger in size than ε₂ in both, and no such range is 0.05 eV wide. Within that stretch it comes nearest at 2.20 eV, where ε is −8.1 + 11i across c and 5.8 + 4.3i along c."]}, "run_times": {"this_property": ["r²SCAN single point with independent-particle optics (6 atoms, 576 k-points, 90 bands, k·p interpolation between the k-points): 65 s on 4 vCPUs (Intel Xeon)."]}}